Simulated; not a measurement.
{"formula": "C9H16DyNaO9", "space_group": "P-1", "property": "electric field gradients and quadrupole couplings", "method": {"name": "r²SCAN+rVV10", "program": "our DFT code", "known_error": "In our tests on 74 crystals, 83 quadrupole couplings of various elements lay typically 10% from the measured ones, and within 25% four times in five, though small ones can be far off."}, "notes": ["The gradients are for atoms at rest. Vzz is the tensor's principal value of largest size. A coupling is the size of eQVzz/h, for the isotope's tabulated quadrupole moment Q (Stone, IAEA, INDC(NDS)-0833, 2021). A site's number counts its element's sites in the structure's order.", "Our tests had no ²H. Where water or a CH₃, NH₃ or NH₄ group turns, a measured coupling is an average, and can be far smaller.", "Any hyperfine field from the 4f moments of Dy is left out.", "The remaining notes are on the crystal's structure and ground state.", "Dy is calculated as trivalent, with its 4f electrons held in the core, so their moment and levels are left out. Its PAW file is pslibrary's, regenerated with an added f projector that was set by agreement with VASP.", "The gap in r²SCAN+rVV10 is usually too narrow, but the 4f levels that are left out, above all Pr's and Tb's, can really lie inside a wide gap, and make the real one narrower still."], "caution": "Some of these results are doubtful; see the notes after them.", "values": {"sites": {"Na1": {"Vzz_1e21_V_per_m2": -1.01, "asymmetry": 0.18, "Vzz_axis": "at 51° to its shortest bond (to O)", "isotope": "23Na", "quadrupole_coupling_size_MHz": 2.55, "highest_NQR_line_MHz": 1.28}, "Na2": {"Vzz_1e21_V_per_m2": -0.95, "asymmetry": 0.25, "Vzz_axis": "at 54° to its shortest bond (to O)", "isotope": "23Na", "quadrupole_coupling_size_MHz": 2.39, "highest_NQR_line_MHz": 1.21}, "Dy": {"Vzz_1e21_V_per_m2": null}, "H1": {"Vzz_1e21_V_per_m2": 2.76, "asymmetry": 0.06, "isotope": "2H", "quadrupole_coupling_size_MHz": 0.191, "highest_NQR_line_MHz": 0.146}, "H2": {"Vzz_1e21_V_per_m2": 2.65, "asymmetry": 0.09, "isotope": "2H", "quadrupole_coupling_size_MHz": 0.183, "highest_NQR_line_MHz": 0.142}, "H3": {"Vzz_1e21_V_per_m2": 2.76, "asymmetry": 0.01, "isotope": "2H", "quadrupole_coupling_size_MHz": 0.191, "highest_NQR_line_MHz": 0.144}, "H4": {"Vzz_1e21_V_per_m2": 2.1, "asymmetry": 0.22, "isotope": "2H", "quadrupole_coupling_size_MHz": 0.145, "highest_NQR_line_MHz": 0.117}, "H5": {"Vzz_1e21_V_per_m2": 2.79, "asymmetry": 0.11, "isotope": "2H", "quadrupole_coupling_size_MHz": 0.193, "highest_NQR_line_MHz": 0.15}, "H6": {"Vzz_1e21_V_per_m2": 2.85, "asymmetry": 0.03, "isotope": "2H", "quadrupole_coupling_size_MHz": 0.197, "highest_NQR_line_MHz": 0.149}, "H7": {"Vzz_1e21_V_per_m2": 2.83, "asymmetry": 0.03, "isotope": "2H", "quadrupole_coupling_size_MHz": 0.195, "highest_NQR_line_MHz": 0.148}, "H8": {"Vzz_1e21_V_per_m2": 2.76, "asymmetry": 0.03, "isotope": "2H", "quadrupole_coupling_size_MHz": 0.191, "highest_NQR_line_MHz": 0.145}, "H9": {"Vzz_1e21_V_per_m2": 2.76, "asymmetry": 0.04, "isotope": "2H", "quadrupole_coupling_size_MHz": 0.19, "highest_NQR_line_MHz": 0.145}, "H10": {"Vzz_1e21_V_per_m2": 2.79, "asymmetry": 0.03, "isotope": "2H", "quadrupole_coupling_size_MHz": 0.193, "highest_NQR_line_MHz": 0.146}, "H11": {"Vzz_1e21_V_per_m2": 2.76, "asymmetry": 0.03, "isotope": "2H", "quadrupole_coupling_size_MHz": 0.191, "highest_NQR_line_MHz": 0.145}, "H12": {"Vzz_1e21_V_per_m2": 2.8, "asymmetry": 0.03, "isotope": "2H", "quadrupole_coupling_size_MHz": 0.194, "highest_NQR_line_MHz": 0.147}, "H13": {"Vzz_1e21_V_per_m2": 2.84, "asymmetry": 0.02, "isotope": "2H", "quadrupole_coupling_size_MHz": 0.196, "highest_NQR_line_MHz": 0.148}, "H14": {"Vzz_1e21_V_per_m2": 2.75, "asymmetry": 0.05, "isotope": "2H", "quadrupole_coupling_size_MHz": 0.19, "highest_NQR_line_MHz": 0.145}, "H15": {"Vzz_1e21_V_per_m2": 2.86, "asymmetry": 0.02, "isotope": "2H", "quadrupole_coupling_size_MHz": 0.197, "highest_NQR_line_MHz": 0.149}, "H16": {"Vzz_1e21_V_per_m2": 2.78, "asymmetry": 0.03, "isotope": "2H", "quadrupole_coupling_size_MHz": 0.192, "highest_NQR_line_MHz": 0.145}, "C1": {"Vzz_1e21_V_per_m2": 4.04, "asymmetry": 0.52}, "C2": {"Vzz_1e21_V_per_m2": 4.55, "asymmetry": 0.01}, "C3": {"Vzz_1e21_V_per_m2": 0.82, "asymmetry": 0.4}, "C4": {"Vzz_1e21_V_per_m2": 4.06, "asymmetry": 0.45}, "C5": {"Vzz_1e21_V_per_m2": 4.11, "asymmetry": 0.4}, "C6": {"Vzz_1e21_V_per_m2": 0.78, "asymmetry": 0.44}, "C7": {"Vzz_1e21_V_per_m2": 4.05, "asymmetry": 0.45}, "C8": {"Vzz_1e21_V_per_m2": 0.69, "asymmetry": 0.52}, "C9": {"Vzz_1e21_V_per_m2": -0.83, "asymmetry": 0.82}, "O1": {"Vzz_1e21_V_per_m2": -12.1, "asymmetry": 0.42, "isotope": "17O", "quadrupole_coupling_size_MHz": 7.52, "highest_NQR_line_MHz": 2.19}, "O2": {"Vzz_1e21_V_per_m2": 14.8, "asymmetry": 0.9, "isotope": "17O", "quadrupole_coupling_size_MHz": 9.15, "highest_NQR_line_MHz": 2.46}, "O3": {"Vzz_1e21_V_per_m2": 11.0, "asymmetry": 0.94, "isotope": "17O", "quadrupole_coupling_size_MHz": 6.79, "highest_NQR_line_MHz": 1.81}, "O4": {"Vzz_1e21_V_per_m2": -12.7, "asymmetry": 0.66, "isotope": "17O", "quadrupole_coupling_size_MHz": 7.86, "highest_NQR_line_MHz": 2.2}, "O5": {"Vzz_1e21_V_per_m2": -11.2, "asymmetry": 0.74, "isotope": "17O", "quadrupole_coupling_size_MHz": 6.96, "highest_NQR_line_MHz": 1.92}, "O6": {"Vzz_1e21_V_per_m2": -12.5, "asymmetry": 0.7, "isotope": "17O", "quadrupole_coupling_size_MHz": 7.75, "highest_NQR_line_MHz": 2.15}, "O7": {"Vzz_1e21_V_per_m2": -12.1, "asymmetry": 0.5, "isotope": "17O", "quadrupole_coupling_size_MHz": 7.49, "highest_NQR_line_MHz": 2.15}, "O8": {"Vzz_1e21_V_per_m2": -11.9, "asymmetry": 0.83, "isotope": "17O", "quadrupole_coupling_size_MHz": 7.39, "highest_NQR_line_MHz": 2.01}, "O9": {"Vzz_1e21_V_per_m2": -11.7, "asymmetry": 0.6, "isotope": "17O", "quadrupole_coupling_size_MHz": 7.21, "highest_NQR_line_MHz": 2.04}}}, "structure": {"cell": {"a": 8.928, "b": 9.024, "c": 8.882, "alpha": 108.87, "beta": 97.34, "gamma": 94.34}, "sites": [["Na", "1a", 0, 0, 0], ["Na", "1e", 0.5, 0.5, 0], ["Dy", "2i", 0.1341, 0.3442, 0.945], ["H", "2i", 0.0985, 0.9164, 0.4053], ["H", "2i", 0.066, 0.1114, 0.4172], ["H", "2i", 0.1351, 0.4585, 0.4446], ["H", "2i", 0.1553, 0.0413, 0.7212], ["H", "2i", 0.1665, 1.0004, 0.2681], ["H", "2i", 0.1287, 0.6583, 0.5607], ["H", "2i", 0.2665, 0.6065, 0.4289], ["H", "2i", 0.3122, 0.8211, 0.8017], ["H", "2i", 0.3194, 0.955, -0.0027], ["H", "2i", 0.4445, 0.1578, 0.3132], ["H", "2i", 0.3276, 0.2743, 0.4354], ["H", "2i", 0.4499, 0.8103, 0.9582], ["H", "2i", 0.3762, 0.8786, 0.2501], ["H", "2i", 0.4099, 0.6972, 0.2751], ["H", "2i", 0.5005, 0.6352, 0.5974], ["H", "2i", 0.5504, 0.1214, 0.5581], ["C", "2i", 0.042, 0.5966, 0.3095], ["C", "2i", 0.074, -0.0066, 0.3352], ["C", "2i", 0.1499, 0.5801, 0.4453], ["C", "2i", 0.2212, 0.7174, 0.9597], ["C", "2i", 0.317, 0.297, 0.2026], ["C", "2i", 0.3337, 0.8338, 0.9296], ["C", "2i", 0.3901, 0.1532, 0.7262], ["C", "2i", 0.4034, 0.2732, 0.3478], ["C", "2i", 0.453, 0.8221, 0.3142], ["O", "2i", 0.0717, 0.3314, 0.6656], ["O", "2i", 0.0641, 0.0669, 0.7786], ["O", "2i", 0.0687, 0.538, 0.1648], ["O", "2i", 0.096, 0.7624, -0.0036], ["O", "2i", 0.2028, 0.1981, 0.1207], ["O", "2i", 0.2576, 0.5813, 0.9437], ["O", "2i", 0.3079, 0.0245, 0.6531], ["O", "2i", 0.3508, 0.2651, 0.8385], ["O", "2i", 0.3559, 0.4146, 0.163]], "relaxed_in": "r²SCAN+rVV10", "starting_structure": "a measured one from the Crystallography Open Database"}, "ground_state": {"method": "r²SCAN+rVV10", "program": "our DFT code", "energy_above_hull_meV_per_atom": 87, "magnetic_order_without_4f_moments": "none"}, "notes_on_the_results": {"notes": ["In 10²¹ V/m², Vzz comes out as +5.64 (asymmetry 0.13) at Dy. That isn't given as a value, since the 4f electrons are frozen as a round shell, which leaves out their own gradient.", "Where the asymmetry is near 1, Vzz's sign and axis say little.", "The remaining notes are on the crystal's structure and ground state.", "The crystal's relaxation moved far from the starting structure.", "Its volume ends 9% smaller and its cell's c ends 9% shorter than in the measured structure from which it began. The calculation leaves out thermal and zero-point expansion."]}, "run_times": {"this_property": ["Our DFT code, r²SCAN+rVV10 single point with electric field gradients (72 atoms, 72 k-points): 43 s on 16 vCPUs (AMD EPYC)."]}}